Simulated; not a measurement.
{"formula": "Sr2Zn4Ge3Bi", "space_group": "P-4m2", "property": "Bader charges", "method": {"name": "r²SCAN, with Bader's analysis of the density", "program": "our DFT code", "known_error": "In our tests on over 100 crystals, our DFT code's and VASP's mean charges of an element differed by 0.01 e in the median, and by about 0.3 e at most, in perchlorates, where our DFT code's match a calculation with all the electrons."}, "notes": ["Sites are numbered by element in the order of the structure's list, and are given only where an element's atoms differ by 0.05 e or more.", "A Bader charge is not an oxidation state: in a salt it's usually smaller, and in an alloy it also counts how the atoms share the space.", "Our own script averages the atoms' charges, and gives any maximum of the density on a bond between two like atoms of a non-metal or metalloid to those atoms.", "Electrons between the atoms, as in an electride, count as an atom's unless the density has a maximum there.", "The values leave out spin–orbit coupling."], "values": {"mean_charges_e": {"Sr": 1.41, "Zn": 0.06, "Ge": -0.87, "Bi": -0.44}, "charges_of_unlike_sites_e": {"Zn1": 0.12, "Zn2": 0.11, "Zn3": 0.0, "Ge1": -0.65, "Ge2": -0.99}, "mean_basin_volumes_Å3": {"Sr": 19.8, "Zn": 17.7, "Ge": 26.5, "Bi": 30.4}}, "structure": {"cell": {"a": 4.549, "c": 10.653}, "sites": [["Sr", "2g", 0, 0.5, 0.2352], ["Zn", "1a", 0, 0, 0], ["Zn", "1b", 0.5, 0.5, 0], ["Zn", "2g", 0, 0.5, 0.6462], ["Ge", "1c", 0.5, 0.5, 0.5], ["Ge", "2g", 0, 0.5, 0.8751], ["Bi", "1d", 0, 0, 0.5]], "relaxed_in": "r²SCAN", "starting_structure": "a calculated one from the Alexandria database"}, "ground_state": {"method": "r²SCAN", "program": "our DFT code", "energy_above_hull_meV_per_atom": 70, "magnetic_order": "none"}, "run_times": {"this_property": ["Our DFT code, r²SCAN single point with Bader charges (10 atoms, 384 k-points): 38 s on 4 vCPUs (AMD EPYC)."]}}